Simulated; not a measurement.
{"formula": "Co3B", "space_group": "Cmcm", "property": "Bader charges", "method": {"name": "r²SCAN, with Bader's analysis of the density", "program": "our DFT code", "known_error": "In our tests on over 100 crystals, our DFT code's and VASP's mean charges of an element differed by 0.01 e in the median, and by about 0.3 e at most, in perchlorates, where our DFT code's match a calculation with all the electrons."}, "notes": ["Sites are numbered by element in the order of the structure's list, and are given only where an element's atoms differ by 0.05 e or more.", "A Bader charge is not an oxidation state: in a salt it's usually smaller, and in an alloy it also counts how the atoms share the space.", "Our own script averages the atoms' charges, and gives any maximum of the density on a bond between two like atoms of a non-metal or metalloid to those atoms.", "Electrons between the atoms, as in an electride, count as an atom's unless the density has a maximum there.", "The remaining notes are on the crystal's structure and ground state.", "r²SCAN puts the magnetic metals Cr, Fe and Co too low in energy beside many of their compounds, so one that has been made can seem unstable, most of all where that element is among its competing phases.", "r²SCAN can give a metal moments that are too large, or that the real one lacks, and can choose the wrong order."], "structure": {"cell": {"a": 2.686, "b": 8.27, "c": 6.615}, "sites": [["Co", "4c", 0, 0.0712, 0.25], ["Co", "8f", 0, 0.3639, 0.0601], ["B", "4c", 0, 0.7596, 0.25]], "relaxed_in": "r²SCAN", "starting_structure": "a calculated one from the Alexandria database"}, "values": {"mean_charges_e": {"Co": 0.13, "B": -0.39}, "charges_of_unlike_sites_e": {"Co1": 0.18, "Co2": 0.1}, "mean_basin_volumes_Å3": {"Co": 9.9, "B": 7.2}}, "ground_state": {"method": "r²SCAN", "program": "our DFT code", "energy_above_hull_meV_per_atom": 44, "magnetic_order": "ferromagnetic"}, "notes_on_the_results": {"notes": ["The remaining notes are on the crystal's structure and ground state.", "Another structure of this formula, a measured one (COD 1008999) in space group Pnma, lies 8 meV per atom below the crystal."]}, "run_times": {"this_property": ["Our DFT code, r²SCAN single point with Bader charges (8 atoms, 1,176 k-points, spin-polarised): 40 s on 16 vCPUs (AMD EPYC)."]}}